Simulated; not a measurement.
{"formula": "Pb4FeSb6S14", "space_group": "P2_1/c", "property": "electric field gradients and quadrupole couplings", "method": {"name": "r²SCAN", "program": "dft", "known_error": "In our tests on 74 crystals, none a known magnet or with a U, 83 quadrupole couplings lay typically 10% from the measured ones, but small ones can be far off, and in four salts with nearly degenerate d orbitals Fe's Mössbauer splittings were mostly 1.6 to 3 times too large."}, "notes": ["The gradients are for atoms at rest. Vzz is the tensor's principal value of largest size. A coupling is the size of eQVzz/h, for the isotope's tabulated quadrupole moment Q (Stone, IAEA, INDC(NDS)-0833, 2021). A site's number counts its element's sites in the structure's order.", "Spin–orbit coupling is left out, which can move the gradients at and beside Pb and Sb. In our tests it moved some heavy elements' by next to nothing, and Bi's in Bi₂Se₃ by over half.", "We haven't compared a gradient at Pb1 and Pb2 with measurement, so the known error doesn't cover it.", "The gradients are those of the magnetic state, whose order, uneven filling of the orbitals or slight distortion can give a site a gradient or an asymmetry that the structure's symmetry forbids. Where it makes a site's atoms differ, the largest is given. An NQR line leaves out the hyperfine field of that order, which would split it.", "The remaining notes are on the crystal's structure and ground state.", "r²SCAN's large moments can open a gap in a chalcogenide or pnictide of Fe, Co or Ni that is really a metal, as FeSe is, though a real gap may also be over twice as wide.", "r²SCAN can choose the wrong magnetic order, or give one to a crystal that really has none."], "caution": "Some of these results are doubtful; see the notes after them.", "values": {"sites": {"Pb1": {"Vzz_1e21_V_per_m2": 4.44, "asymmetry": 0.8}, "Pb2": {"Vzz_1e21_V_per_m2": -2.92, "asymmetry": 0.22}, "Fe": {"Vzz_1e21_V_per_m2": 9.43, "asymmetry": 0.2}, "Sb1": {"Vzz_1e21_V_per_m2": -24.5, "asymmetry": 0.77, "Vzz_axis": "at 39° to its shortest bond (to S)", "isotope": "121Sb", "quadrupole_coupling_size_MHz": 321, "highest_NQR_line_MHz": 88.4}, "Sb2": {"Vzz_1e21_V_per_m2": -21.7, "asymmetry": 0.18, "Vzz_axis": "at 37° to its shortest bond (to S)", "isotope": "121Sb", "quadrupole_coupling_size_MHz": 284, "highest_NQR_line_MHz": 84.7}, "Sb3": {"Vzz_1e21_V_per_m2": -23.9, "asymmetry": 0.53, "Vzz_axis": "at 37° to its shortest bond (to S)", "isotope": "121Sb", "quadrupole_coupling_size_MHz": 314, "highest_NQR_line_MHz": 89.9}, "S1": {"Vzz_1e21_V_per_m2": 9.45, "asymmetry": 0.17, "isotope": "33S", "quadrupole_coupling_size_MHz": 15.9, "highest_NQR_line_MHz": 7.97}, "S2": {"Vzz_1e21_V_per_m2": -10.5, "asymmetry": 0.56, "isotope": "33S", "quadrupole_coupling_size_MHz": 17.7, "highest_NQR_line_MHz": 9.3}, "S3": {"Vzz_1e21_V_per_m2": 8.88, "asymmetry": 0.94, "isotope": "33S", "quadrupole_coupling_size_MHz": 14.9, "highest_NQR_line_MHz": 8.47}, "S4": {"Vzz_1e21_V_per_m2": 10.4, "asymmetry": 0.92, "isotope": "33S", "quadrupole_coupling_size_MHz": 17.5, "highest_NQR_line_MHz": 9.89}, "S5": {"Vzz_1e21_V_per_m2": 9.35, "asymmetry": 0.22, "isotope": "33S", "quadrupole_coupling_size_MHz": 15.7, "highest_NQR_line_MHz": 7.91}, "S6": {"Vzz_1e21_V_per_m2": 9.57, "asymmetry": 0.17, "isotope": "33S", "quadrupole_coupling_size_MHz": 16.1, "highest_NQR_line_MHz": 8.07}, "S7": {"Vzz_1e21_V_per_m2": 9.59, "asymmetry": 0.21, "isotope": "33S", "quadrupole_coupling_size_MHz": 16.1, "highest_NQR_line_MHz": 8.11}}}, "structure": {"cell": {"a": 4.095, "b": 19.409, "c": 15.75, "beta": 92.14}, "sites": [["Pb", "4e", 0.0403, 0.1387, 0.1792], ["Pb", "4e", 0.0717, 0.2438, 0.4207], ["Fe", "2a", 0, 0, 0], ["Sb", "4e", 0.3544, 0.6611, 0.8751], ["Sb", "4e", 0.3591, 0.5548, 0.1052], ["Sb", "4e", 0.3918, 0.0579, 0.8172], ["S", "4e", 0.0133, 0.6017, 0.5831], ["S", "4e", 0.0303, 0.0083, 0.2844], ["S", "4e", 0.0572, 0.1062, 0.4985], ["S", "4e", 0.1039, 0.2027, 0.7172], ["S", "4e", 0.4107, 0.7304, 0.4538], ["S", "4e", 0.4382, 0.6617, 0.1869], ["S", "4e", 0.4726, 0.5449, 0.4064]], "relaxed_in": "r²SCAN", "starting_structure": "a measured one from the Crystallography Open Database"}, "ground_state": {"method": "r²SCAN", "program": "dft", "energy_above_hull_meV_per_atom": 14, "magnetic_order": "antiferromagnetic", "kind_of_order_is_decided_in_this_method": false}, "notes_on_the_results": {"notes": ["By Löwdin's projections, Sb1's p orbital along the axis of Vzz holds 0.93 electrons, and the two across it 0.74 each on average; Sb2's p orbital along the axis of Vzz holds 0.94 electrons, and the two across it 0.74 each on average; Sb3's p orbital along the axis of Vzz holds 0.94 electrons, and the two across it 0.74 each on average. These counts move charge from anions to cations, so they compare only between sites with like neighbours, and to about 0.03 electron. In our tests such counts followed large changes of a gradient, but not always those of about 10%.", "Where the asymmetry is near 1, Vzz's sign and axis say little.", "The remaining notes are on the crystal's structure and ground state.", "The magnetic order is undecided, since the lowest states are too close to rank with confidence."]}, "run_times": {"this_property": ["r²SCAN single point with electric field gradients (50 atoms, 40 k-points, spin-polarised): 47 min on 32 vCPUs (Intel Xeon).", "r²SCAN single point (50 atoms, 40 k-points, spin-polarised): 26 min on 16 vCPUs (Intel Xeon).", "Together these used 32 vCPU-hours."]}}